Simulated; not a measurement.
{"formula": "CsSbF6", "space_group": "R-3", "property": "point defect", "of": {"defect": "Ba on Cs's site"}, "method": {"name": "r²SCAN supercell at one k-point, searched from several starting structures in PBEsol, relaxed in VASP, given its energies by single points in our DFT code, corrected for its size, and set against HSE06's band edges", "program": "VASP 6.6.1 for the supercells' structures, with our DFT code for their energies, our DFT code for the band edges and the permittivity, and pydefect 0.10.1 for the correction", "known_error": "Twenty donors' levels were 0.15 eV from measured ones on average, but the seven deeper than 0.1 eV were 0.4 off and the worst 1.4; formation energies were 0.5 eV off for Schottky and Frenkel pairs, nearly all in halides, and a like calculation of neutral oxygen vacancies was 0.8 eV off. All those tests but the oxygen vacancies' had VASP's energies for the supercells, and not our DFT code's. The cells weren't relaxed again in our DFT code, which would usually change the energies only slightly."}, "notes": ["Charges from +1 to −3 were calculated, in a supercell of 48 atoms whose images lie 9.5 Å apart. There, at one mean-value k-point, away from Γ, VASP relaxed 20 defect structures with PBEsol, and then, with r²SCAN, the best at each charge that the defect held. A relaxation stops, often at its first step in the second functional, once it is predicted to gain under 4 meV more in the first or 8 meV in the second, and that gain is counted. One that runs out of steps may have up to 50 meV left. The size correction (after Kumagai and Oba) uses a static permittivity of 4.6 to 4.8 by axis.", "This Ba has its usual valence at a charge of +1, so at −3 the last electrons may be trapped on the host's atoms beside it. Only the nearest neighbours are listed, so longer bonds may be left out. HSE06 often makes so wide a gap too narrow, by a few tenths of an eV or, in the widest, by over 2 eV, so levels may lie further from one edge or both than is given, and one just inside the true gap may be missed. The edges' error also passes into the formation energies of charged states, and of those with a shallow or localised carrier.", "The remaining notes are on the crystal's structure and ground state.", "The gap of a halide in r²SCAN is typically 25 to 35% too narrow, by our tests."], "caution": "Some of these results are doubtful; see the notes after them.", "values": {"host_band_gap_eV": 7.85, "stable_charges": null, "transition_levels": [{"charges": "+1/0", "above_valence_band_eV": null, "below_conduction_band_eV": null}, {"charges": "0/-1", "above_valence_band_eV": null, "below_conduction_band_eV": null}], "formation_energy_with_fermi_level_at_valence_band_top_eV": {"+1": -4.99, "0": null, "-1": 7.98}, "formation_energy_with_fermi_level_in_mid_gap_eV": -1.06, "growth_for_these_energies": {"favours_the_defect": "most", "chemical_potentials_from_elements_at_0_K_eV": {"Ba": -7.24, "Cs": -4.08}, "in_equilibrium_with": ["solid BaSbF₇ (structure by analogy)", "solid BaSbF₅ from the Materials Project"]}, "unpaired_electrons": {"+1": 0, "0": 1, "-1": 0}}, "structure": {"cell": {"a": 7.867, "c": 8.088}, "sites": [["Cs", "3a", 0, 0, 0], ["Sb", "3b", 0, 0, 0.5], ["F", "18f", 0.051, 0.2156, 0.6376]], "relaxed_in": "r²SCAN", "starting_structure": "a measured one from the Crystallography Open Database"}, "ground_state": {"method": "r²SCAN", "program": "our DFT code", "energy_above_hull_meV_per_atom": 0, "magnetic_order": "none"}, "notes_on_the_results": {"notes": ["Aligned by the mean electrostatic potential, HSE06's valence-band top lies 1.15 eV below r²SCAN's, and its conduction-band bottom 0.44 eV above r²SCAN's, whose gap is 6.27 eV with the supercell's settings. These values leave out spin–orbit coupling, which hardly changes the ground state's gap. Unless it is said below, a deep level stays put while those edges move, so its depth changes by that edge's shift.", "The formation energies and levels are from single points in our DFT code with r²SCAN, at the same k-point, on the structures that VASP relaxed: the perfect cell's and the defect's at charges of +1, 0, −1, −2 and −3, and also as the trapped electron distorts it. The elements' energies are our DFT code's too, as the chemical potentials are. The structures, the spins, the orbitals that decide which states count and the relaxation that follows a capture are VASP's. So are r²SCAN's own gap and band edges above.", "The charges' crossing (+1/−1) lies 6.48 eV above the valence-band top.", "At a charge of +1, it has 12 F at 2.86 to 3.07 Å, where Cs had 12 F at 3.11 to 3.31 Å. At a charge of −1, it has 12 F at 2.43 to 3.43 Å, where Cs had 12 F at 3.11 to 3.31 Å, and lies 0.4 Å off the site, and one F atom has moved 1.1 Å off its site. At a charge of −3, it has 12 F at 2.71 to 3.02 Å, where Cs had 12 F at 3.11 to 3.31 Å, and 6 F atoms have moved 0.7 to 0.9 Å towards the defect's site. At a charge of 0 the defect has the localised electron. 36% of its orbital is on one Sb, with 63% in all on six F nearby. The Sb's 6 bonds to F, of 1.89 to 1.91 Å, lengthen by between 0.12 and 0.17 Å.", "The following capture's numbers are only for information, and aren't settled, since the energy of one of its two charges isn't. At a charge of 0 the defect can capture a hole from the valence-band top, which frees 5.27 eV. The atoms then move, by 4.5 amu^½ Å in mass-weighted distance, and give 2.03 eV to phonons, so the emission peaks at 3.23 eV. Of that relaxation, 0.52 eV is the correction for the cell's size, mostly for the ions' polarisation beyond it. The motion and its forces are only those within the cell. By the forces that set off that motion, the phonons' mean energy is 56 meV, and so the Huang–Rhys factor is 36. That makes the band 0.79 eV wide at half its height in the cold, and 0.89 eV at 300 K. The two states' parabolas cross 1.3 eV up, which is the classical barrier to capture without light. Any error in HSE06's gap passes into these energies.", "At a charge of −3 at least one starting structure didn't settle, or rearranged the whole cell, and is left out.", "At a charge of 0 the electron is loosely trapped. In our tests such ones came out up to 1.1 eV deeper than in HSE06, so that charge's energy and levels aren't settled. At a charge of −3, but for the move of the conduction-band bottom to HSE06's, electrons are bound hardly more deeply than in the perfect crystal, if at all, and may lie on the host. So that charge isn't counted. Whether a charge more negative than −1 is stable isn't known, since that turns on an energy that this method can't give.", "These numbers aren't settled, and are only for information. The charges that came out stable are +1, 0, −1 and −3. A localised carrier's energy is from an orbital of the distorted cell without it, and moves with its band edge from r²SCAN to HSE06.", "F₂ is taken as no richer than at 1000 K and 1 bar, and all else is at 0 K. With the Fermi level less than 4.99 eV above the valence-band top its energy is below zero, so it would form until it had pushed the Fermi level back.", "At one or more charges, the potentials at the distant atoms, on which the correction for the supercell's size is aligned, disagree among themselves. So that correction is unusually uncertain there, and the values that it's likeliest to spoil aren't given."]}, "run_times": {"this_property": ["Our DFT code, r²SCAN single point (8 atoms, 81 k-points): 8 s on 4 vCPUs (Intel Xeon).", "Our DFT code, HSE06 single point with band energies (8 atoms, 54 k-points, bands at 1 k-point): 19 s on 16 vCPUs (AMD EPYC).", "Our DFT code, r²SCAN single point with band energies (8 atoms, 128 k-points, bands at 4 k-points): 13 s on 4 vCPUs (Intel Xeon).", "Our DFT code, r²SCAN DFPT Γ-point phonons, permittivity and Born charges with their ground state (8 atoms, 81 k-points, further k-points of its own for the field's response): 20 s on 16 vCPUs (AMD EPYC).", "pydefect, finite-size charge corrections, 26 runs: 2 to 3 s each on 4 vCPUs, summing to 57 s.", "Our DFT code, r²SCAN single point, 7 runs (48 atoms, 1 k-point): from 15 s to 46 s (spin-polarised, charged cell) on 4 vCPUs (Intel Xeon), summing to 3.1 min.", "Our DFT code, r²SCAN single point with band energies (8 atoms, 128 k-points, bands at 16 k-points): 9 s on 4 vCPUs (Intel Xeon).", "Its runs, timed or not, include those on the perfect crystal, and any on an element, but not those behind its hull of competing phases."]}}